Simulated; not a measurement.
{"formula": "VCo3", "space_group": "P6_3/mmc", "property": "a calculation that gave no result", "of": "relaxed structure and ground state", "method": {"name": "r²SCAN", "program": "ABINIT 10.8.3", "in_general": "The crystal is relaxed with density functional theory in ABINIT, a plane-wave PAW code, using r²SCAN, a meta-GGA functional, with spin. DFT starts from a learned potential's guess (PET-MAD or PET-OMat) where that lies near the starting structure, and from the starting structure too where the guess goes far. A few collinear magnetic orders are tried wherever a moment survives, and the relaxation keeps the starting symmetry unless such an order lowers it. All this is at 0 K, for perfectly ordered crystals, without zero-point energy, spin–orbit coupling, a Hubbard U or long-range dispersion forces. ABINIT's PAW files are the JTH set, which was made with PBE."}, "notes": ["Its times may leave out other runs that it had begun."], "structure": {"relaxed_in": null, "starting_structure": "a calculated one from the Materials Project", "before_relaxation": {"space_group": "P6_3/mmc", "cell": {"a": 4.924, "c": 12.012}, "sites": [["V", "2b", 0, 0, 0.25], ["V", "4f", "1/3", "2/3", 0.089], ["Co", "6h", 0.5047, 0.0094, 0.25], ["Co", "12k", 0.1662, 0.3324, 0.5825]]}}, "notes_on_the_results": {"notes": ["Our own script stopped ABINIT's run of band energies, because its log had been silent for 30 minutes. But ABINIT logs only the first k-point of such a run, so it was probably still working. That is listed as an error, though the stop was ours."]}, "run_times": {"this_calculation": ["ABINIT, r²SCAN single point, 22 runs (24 atoms): from 13 min (147 k-points, light settings) to 8.0 h (147 k-points, spin-polarised, light settings) on 16 vCPUs, summing to 94 h.", "The learned potential PET-OMat, finite-difference Hessian to precondition DFT's relaxation, 2 runs (24 atoms): 10 s each on 4 vCPUs (Intel Xeon).", "ABINIT, r²SCAN relaxation (24 atoms, 108 k-points, spin-polarised, 3 steps): 89 min on 16 vCPUs (AMD EPYC).", "ABINIT, r²SCAN single point, unfinished, 17 runs (spin-polarised, light settings): from 8.0 h to 8.0 h (both of those: 24 atoms, 147 k-points) on 16 vCPUs, summing to 136 h.", "ABINIT, r²SCAN single point, with its SCF unconverged, 3 runs (24 atoms, 147 k-points, spin-polarised, light settings): 7.6 to 8.0 h each on 16 vCPUs (AMD EPYC), summing to 23 h.", "ABINIT, check of an input that wasn't run, unfinished, 2 runs: 2 s each on 16 vCPUs.", "ABINIT, r²SCAN relaxation, unfinished (24 atoms, 108 k-points, spin-polarised): 8.0 h on 16 vCPUs (AMD EPYC).", "ABINIT, r²SCAN single point with band energies, unfinished (24 atoms, 256 k-points, spin-polarised): 2.4 h on 16 vCPUs (AMD EPYC).", "Together these used 4241 vCPU-hours."]}}